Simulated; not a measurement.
{"formula": "Mg5CrRh6", "space_group": "Immm", "property": "altermagnetism and spin splitting", "method": {"name": "r²SCAN", "program": "dft", "known_error": "Its classing of a given order agreed with a second analysis for all 137 antiferromagnets in our tests, so it is as sure as the calculated order and structure."}, "notes": ["In the calculated order, spins are opposed in all of the Cr–Cr pairs at 4.34 Å and in none at 6.16 Å. The real crystal's pattern can be another.", "The remaining notes are on the crystal's structure and ground state.", "r²SCAN puts the magnetic metals Cr, Fe and Co too low in energy beside many of their compounds, so one that has been made can seem unstable, most of all where that element is among its competing phases.", "r²SCAN can give a metal moments that are too large, or that the real one lacks, and can choose the wrong order."], "structure": {"cell": {"a": 4.335, "b": 6.16, "c": 13.016}, "sites": [["Mg", "2a", 0, 0, 0], ["Mg", "4i", 0, 0, 0.3317], ["Mg", "4j", 0.5, 0, 0.1664], ["Cr", "2d", 0.5, 0, 0.5], ["Rh", "4h", 0, 0.2411, 0.5], ["Rh", "8l", 0, 0.2548, 0.1627]], "relaxed_in": "r²SCAN", "starting_structure": "a guess, made by putting other elements into another crystal's structure, and relaxing or resizing it with learned potentials"}, "values": {"is_altermagnet": false, "largest_spin_moment_within_a_sphere_μB": 2.61}, "ground_state": {"method": "r²SCAN", "program": "dft", "energy_above_hull_meV_per_atom": 5, "magnetic_order": "antiferromagnetic"}, "notes_on_the_results": {"notes": ["It isn't an altermagnet, since a translation takes one spin's atoms to the other's, which makes the two spins' bands the same at every k-point. None of the orders that were searched is one."]}}